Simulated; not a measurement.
{"formula": "MgTiF5", "space_group": "C2/c", "property": "a calculation that gave no result", "of": {"calculation": "magnetocrystalline anisotropy", "settings": {"functional": "r2SCAN", "self-consistent": false}}, "method": {"name": "magnetocrystalline anisotropy, for the crystal as relaxed in r²SCAN+U (U = 1.4 eV on Ti)", "program": "dft"}, "notes": ["The remaining notes are on the crystal's structure and ground state.", "In our tests on five chlorides and bromides, the gap in r²SCAN with a U was up to 1.5 eV too narrow. We have tested no fluoride, whose gap may be several eV too narrow.", "r²SCAN+U can choose the wrong magnetic order, or give one to a crystal that really has none.", "A U can give moments to a compound with one d electron that really has none, as it does the metal SrVO₃, and VO₂, whose ions really pair."], "caution": "The crystal's structure or ground state is in some doubt; see the notes after the results.", "structure": {"cell": {"a": 8.509, "b": 6.25, "c": 7.399, "beta": 115.95}, "sites": [["Mg", "4e", 0, 0.4729, 0.25], ["Ti", "4a", 0, 0, 0], ["F", "4e", 0, 0.1369, 0.25], ["F", "8f", 0.0202, 0.3094, 0.9509], ["F", "8f", 0.2466, 0.0364, 0.6354]], "relaxed_in": "r²SCAN+U (U = 1.4 eV on Ti)", "starting_structure": "a calculated one from the Alexandria database"}, "ground_state": {"method": "r²SCAN+U", "program": "dft", "energy_above_hull_meV_per_atom": 41, "magnetic_order": "antiferromagnetic", "kind_of_order_is_decided_in_this_method": false}, "notes_on_the_results": {"notes": ["The anisotropy is not settled, since second variation couldn't be solved, and self-consistent runs alone aren't made for an order of so low a symmetry. The finest k-mesh has 63 points, with a smearing of 0.05 eV.", "The remaining notes are on the crystal's structure and ground state.", "The magnetic order is undecided, since the lowest states are too close to rank with confidence.", "The gap depends on the order: in r²SCAN+U and on the same k-points, another state, with a net moment of 1.0 μB per formula unit, has a gap that is 0.20 eV narrower."]}, "run_times": {"this_calculation": ["r²SCAN single point with force-theorem magnetic anisotropy, stopped by an error (14 atoms, 63 k-points, spin-polarised): 16 s on 16 vCPUs (AMD EPYC).", "r²SCAN single point (14 atoms, 63 k-points, spin-polarised): 10 s on 16 vCPUs (AMD EPYC).", "pymatgen, Ewald sums of magnetic dipoles: 1 s on 4 vCPUs (Intel Xeon).", "Together these used 7.0 vCPU-minutes."]}}